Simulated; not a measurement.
{"formula": "NaLiPuO3", "space_group": "P2_1/m", "property": "band gap", "method": {"name": "HSE06, without phonons or spin–orbit coupling", "program": "dft", "known_error": "We have no test on such magnets, and in our tests on four magnetic dioxides of actinides HSE06 missed the measured gap by 0.3 eV on average."}, "notes": ["The least direct gap is taken within one spin.", "HSE06's band edges were sought on its k-mesh, at points where the ground state's bands lie at or near their edges, and where its own levels pointed to a narrower gap. So a place that symmetry doesn't fix is usually taken from those bands, and is only rough.", "Spin–orbit coupling, which is left out, splits a partly filled f shell, and may change this gap markedly.", "Coordinates of k are in the reciprocal axes of the conventional cell.", "The remaining notes are on the crystal's structure and ground state.", "A partly filled 5f shell has several states in r²SCAN, and a calculation can end in one that is up to 0.1 eV per atom above the lowest, with another gap and another ranking of the magnetic orders.", "r²SCAN puts the filled 5f levels of plutonium too high and the empty ones too low, so the real gap may be much wider than r²SCAN's, as it was by 1.5 to 2 eV in our tests of three dioxides.", "r²SCAN can choose the wrong magnetic order, or give one to a crystal that really has none."], "caution": "The crystal's structure or ground state is in some doubt; see the notes after the results.", "structure": {"cell": {"a": 5.716, "b": 3.522, "c": 7.94, "beta": 96.03}, "sites": [["Na", "2e", 0.1035, 0.25, 0.1852], ["Li", "2e", 0.8191, 0.25, 0.4759], ["Pu", "2e", 0.3917, 0.25, 0.8116], ["O", "2e", 0.069, 0.25, 0.6594], ["O", "2e", 0.494, 0.25, 0.3209], ["O", "2e", 0.7166, 0.25, 0.013]], "relaxed_in": "r²SCAN", "starting_structure": "a calculated one from the Alexandria database"}, "values": {"band_gap_eV": 2.63, "gap_type": "indirect", "valence_top_at": "near k = (0.34, 0, 0.34)", "conduction_bottom_at": "near k = (0.01, 0.27, 0.01)", "least_direct_gap_eV": 2.83, "least_direct_gap_at": "zone-boundary point k = (0.5, 0, 0)", "band_gap_with_spin_orbit_eV": null}, "ground_state": {"method": "r²SCAN", "program": "dft", "energy_above_hull_meV_per_atom": 82, "band_gap_eV": 0.79, "band_gap_with_spin_orbit_eV": 0.7, "magnetic_order": "ferromagnetic", "kind_of_order_is_decided_in_this_method": false}, "notes_on_the_results": {"notes": ["Both edges belong to the majority spin.", "HSE06 with spin–orbit coupling isn't set up here for magnets. The change that the coupling makes in r²SCAN would leave a gap of 2.54 eV, but what it does to this partly filled shell there needn't hold in HSE06.", "The remaining notes are on the crystal's structure and ground state.", "The ground state's moments on plutonium are the spins alone, without the orbital moments that spin–orbit coupling brings. The real moments on plutonium, and their order, may be quite different, or they may vanish.", "The magnetic order is undecided, since the lowest states are too close to rank with confidence."]}, "run_times": {"this_property": ["HSE06 single point with band energies, 2 runs (12 atoms, 50 k-points, bands at 11 k-points, spin-polarised): 2.7 to 6.8 min each on 16 vCPUs.", "PBEsol+U single point, 2 runs (12 atoms, 18 k-points, spin-polarised): 3 to 5 s each on 4 vCPUs (AMD EPYC).", "PBEsol+U search for the lowest filling of the orbitals (12 atoms, 18 k-points, spin-polarised, light settings): 15 s on 4 vCPUs (AMD EPYC).", "Together these used 2.6 vCPU-hours."]}}